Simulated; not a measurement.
{"formula": "Cu2CdSnTe2S2", "space_group": "Fmm2", "property": "surface energy and work function", "of": {"face": "(0 0 1)", "terminations": ["half a plane of Cu, with 2 S at 1.02 Å beneath it as cut", "half a plane of Cu, with 2 Te at 1.51 Å beneath it as cut"]}, "method": {"name": "r²SCAN+rVV10 on a slab", "program": "dft", "known_error": "In our r²SCAN tests, work functions were 0.2 eV too low on average and up to 0.7 (37 faces of 16 crystals), and five elements' mean surface energies within 21% of measurement; compounds' are untested."}, "notes": ["The surface stress is rough: in our test on one face of a metal, it went from 0.8 to 1.9 N/m with the mesh and the thickness.", "The cut leaves half of one plane on each side, and a face that ends in a whole plane can have very different values.", "The cut breaks 5.8 Cu–S (2.32 Å) and 5.8 Cu–Te (2.57 Å) bonds per nm², for the two new faces together.", "The slab's two sides differ, so its energy and stress are their means, and any pair of numbers is in the order of the terminations.", "The slab is bare and stoichiometric. A learned potential (PET-OMat) chose its cut and starting positions, from which r²SCAN+rVV10 relaxed it, with its middle held. A reconstruction may have been missed, and no other thickness was tried.", "The values leave out spin–orbit coupling.", "The remaining notes are on the crystal's structure and ground state.", "r²SCAN+rVV10 puts Cu's and Ag's filled d levels too high, so such a compound's gap is typically 0.6 to 1.1 eV too narrow, and can close."], "caution": "Some of these results are doubtful; see the notes after them.", "structure": {"cell": {"a": 8.31, "b": 8.333, "c": 11.581}, "sites": [["Cu", "8b", 0.25, 0.25, 0], ["Cd", "4a", 0, 0, 0.2059], ["Sn", "4a", 0, 0, 0.7189], ["Te", "8c", 0, 0.247, 0.3694], ["S", "8d", 0.2372, 0, 0.5879]], "relaxed_in": "r²SCAN+rVV10", "starting_structure": "a calculated one from the Open Quantum Materials Database", "slab": {"atoms": 24, "thickness_A": 17.4, "surface_cell": {"a": 5.88, "b": 5.88, "gamma": 90.2}}}, "values": {"mean_surface_energy_J_per_m2": 0.43, "work_function_eV": [5.12, 4.29], "mean_tensile_surface_stress_averaged_over_directions_N_per_m": -0.2, "outer_atoms_move_out_from_slab_middle_A": [{"Cu": -0.96}, {"Cu": -1.44}]}, "ground_state": {"method": "r²SCAN+rVV10", "program": "dft", "energy_above_hull_meV_per_atom": 58, "magnetic_order": "none"}, "notes_on_the_results": {"notes": ["Relaxing moves Cu atoms by up to 1.4 Å, so the values are of a face that has rearranged, and may no longer end as it was cut.", "The slab has a gap of 0.14 eV, at whose middle the Fermi level is taken."]}, "run_times": {"this_property": ["The learned potential PET-OMat, first guess at the structure, which DFT may not use (8 atoms): 9 s on 4 vCPUs (AMD EPYC).", "The learned potential PET-OMat, screening and relaxations of candidate slabs, 3 runs (at most 112 atoms): from 42 s (1 face) to 5.8 min (13 faces) on 16 vCPUs (AMD EPYC), summing to 8.3 min.", "r²SCAN+rVV10 relaxation in a fixed cell, 4 runs (cell with vacuum): from 55 s (24 atoms, 36 k-points, 5 steps) to 8.2 min (48 atoms, 24 k-points, 16 steps) on 16 vCPUs (AMD EPYC), summing to 15 min.", "r²SCAN+rVV10 single point, 7 runs: from 23 s (8 atoms, 1,024 k-points) to 2.9 min (48 atoms, 40 k-points, cell with vacuum) on 16 vCPUs (AMD EPYC), summing to 11 min.", "r²SCAN+rVV10 single point with band energies, 2 runs (cell with vacuum): 1.8 min (24 atoms, 100 k-points, bands at 38 k-points) and 3.7 min (48 atoms, 40 k-points, bands at 17 k-points) on 16 vCPUs (AMD EPYC).", "Together these used 11 vCPU-hours.", "These runs were for 4 cuts of its faces together."]}}